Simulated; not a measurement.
{"formula": "Ce2ReC2", "space_group": "Pnma", "property": "plasma frequency and Fermi velocity", "method": {"name": "r²SCAN", "program": "The DFT code and BoltzTraP2 26.3.1", "known_error": "In our tests on 28 metals, its plasma frequencies missed the measured ones by 13% in the median and were mostly too high, most of all in the magnets Fe and FeSn, at 1.7 and 2.6 times the measured."}, "notes": ["BoltzTraP2 interpolated the bands from 280 irreducible k-points. The sums over the Fermi surface are at 300 K, without spin–orbit coupling. The plasma frequency is Drude's, unscreened. All electrons are taken to have one mean free path λ, which isn't calculated. Correlations that make electrons heavier are left out.", "These are the figures of the magnetic order that is given, and can change much with that order.", "Where Ce's 4f states lie at the Fermi level, their correlation can make the real velocity and plasma frequency far lower.", "The remaining notes are on the crystal's structure and ground state.", "r²SCAN leaves the 4f electron of trivalent Ce at the Fermi level, which can make an insulator a metal. A partly filled 4f shell has several states in r²SCAN, and a calculation can end in one that is up to 0.1 eV per atom above the lowest.", "r²SCAN can give a metal moments that are too large, or that the real one lacks, and can choose the wrong order."], "caution": "The crystal's structure or ground state is in some doubt; see the notes after the results.", "structure": {"cell": {"a": 6.555, "b": 5.301, "c": 10.002}, "sites": [["Ce", "4c", 0.0203, 0.25, 0.2247], ["Ce", "4c", 0.1973, 0.25, 0.5455], ["Re", "4c", 0.232, 0.25, 0.861], ["C", "4c", 0.3223, 0.25, 0.0473], ["C", "4c", 0.4704, 0.25, 0.7433]], "relaxed_in": "r²SCAN", "starting_structure": "a calculated one from the Materials Project"}, "values": {"plasma_frequency_eV": 1.65, "rms_fermi_velocity_1e5_m_per_s": 1.47, "resistivity_times_mean_free_path_1e-16_ohm_m2": 29.7, "lowest_plasma_frequency_eV": 0.91, "highest_plasma_frequency_eV": 2.04, "resistivity_times_mean_free_path_along_best_axis_1e-16_ohm_m2": 20.8, "resistivity_times_mean_free_path_along_worst_axis_1e-16_ohm_m2": 76.0}, "ground_state": {"method": "r²SCAN", "program": "dft", "energy_above_hull_meV_per_atom": 0, "magnetic_order": "antiferromagnetic", "kind_of_order_is_decided_in_this_method": false}, "notes_on_the_results": {"notes": ["The plasma frequency is 2.04 eV along b, 1.79 along a and 0.91 along c, with a root mean square of 1.65. On their own k-mesh, these sums have 0.84 states per eV and atom at the Fermi level.", "The resistivity times λ is 20.8 × 10⁻¹⁶ Ω m² along b, 25.0 along a and 76.0 along c, with a harmonic mean of 29.7.", "The remaining notes are on the crystal's structure and ground state.", "The magnetic order is undecided, since the lowest states are too close to rank with confidence."]}, "run_times": {"this_property": ["r²SCAN single point with band energies, 5 runs (20 atoms, 288 k-points, spin-polarised): from 5.0 min (bands at 52 k-points) to 8.9 min (bands at 320 k-points) on 16 vCPUs (AMD EPYC), summing to 36 min.", "BoltzTraP2, band interpolation and Boltzmann transport, 3 runs (20 atoms, 36 bands): from 4 s (52 irreducible k-points) to 6 s (280 irreducible k-points) on 4 vCPUs (Intel Xeon), summing to 15 s.", "Together these used 9.8 vCPU-hours."]}}